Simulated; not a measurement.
{"formula": "Zn3Mn9O16", "space_group": "P-4m2", "property": "a calculation that gave no result", "of": {"calculation": "magnetocrystalline anisotropy", "settings": {"functional": "r2SCAN", "self-consistent": false}}, "method": {"name": "magnetocrystalline anisotropy, for the crystal as relaxed in r²SCAN+U (U = 1.7 eV on Mn)", "program": "dft"}, "notes": ["The remaining notes are on the crystal's structure and ground state.", "In our tests on oxides, the gap in r²SCAN with a U missed measured ones by 0.5 eV on average, and was about as often too wide as too narrow.", "r²SCAN+U can choose the wrong magnetic order, or give one to a crystal that really has none."], "caution": "The crystal's structure or ground state is in some doubt; see the notes after the results.", "structure": {"cell": {"a": 5.735, "c": 9.323}, "sites": [["Zn", "1a", 0, 0, 0], ["Zn", "2g", 0, 0.5, 0.2489], ["Mn", "1c", 0.5, 0.5, 0.5], ["Mn", "4j", 0.2489, 0, 0.3721], ["Mn", "4k", 0.2496, 0.5, 0.8763], ["O", "4j", 0.2271, 0, 0.6207], ["O", "4j", 0.2738, 0, 0.1278], ["O", "4k", 0.2222, 0.5, 0.635], ["O", "4k", 0.2742, 0.5, 0.1204]], "relaxed_in": "r²SCAN+U (U = 1.7 eV on Mn)", "starting_structure": "a calculated one from the Materials Project"}, "ground_state": {"method": "r²SCAN+U", "program": "dft", "energy_above_hull_meV_per_atom": 0, "magnetic_order": "ferrimagnetic", "kind_of_order_is_decided_in_this_method": false}, "notes_on_the_results": {"notes": ["The anisotropy is not settled, since the spins' response to spin–orbit coupling comes out unstable. An unstable response may be the method's fault, or the calculated collinear order may be no minimum.", "The remaining notes are on the crystal's structure and ground state.", "The magnetic order is undecided, since most of the net moment is that of Mn spins, alone or in chains or layers, on which the other spins' couplings largely cancel, and no order was obtained that differs only in that these alternate.", "In its magnetic order, a distortion strains the crystal by up to 0.4% and shifts atoms by up to 0.01 Å, which is averaged out in the structure that is given."]}, "run_times": {"this_calculation": ["r²SCAN single point with force-theorem magnetic anisotropy, stopped by an error, 3 runs (28 atoms, 30 k-points, spin-polarised): 81 s to 2.1 min each on 16 vCPUs (AMD EPYC), summing to 5.0 min."]}}